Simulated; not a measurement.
{"formula": "Mg2TeSe", "space_group": "P3m1", "property": "self-trapping of a carrier as a small polaron", "of": {"carrier": "hole"}, "method": {"name": "r²SCAN+rVV10 supercell at one k-point, searched from several distortions in PBEsol, with the carrier's self-interaction avoided by taking its energy from an orbital of the distorted, neutral cell and its forces from a run with a twentieth of it, and corrected for the cell's size", "program": "VASP 6.6.1, with our DFT code for the permittivities, and pydefect 0.10.1 for the correction", "known_error": "In 34 cases in oxides and halides, of which only three were free holes, it agreed with measurement on whether a carrier traps itself."}, "notes": ["A starting distortion around a single atom was calculated for Te and Se, and for no other element.", "The values leave out spin–orbit coupling.", "The remaining notes are on the crystal's structure and ground state.", "The gap in r²SCAN+rVV10 is typically 20 to 30% too narrow, by our tests.", "With spin–orbit coupling a gap in r²SCAN+rVV10 is usually too narrow, so it needn't be nearer the real one than the gap without."], "caution": "The crystal's structure or ground state is in some doubt; see the notes after the results.", "values": {"trapping_energy_eV": 0.0}, "structure": {"cell": {"a": 4.38, "c": 7.116}, "sites": [["Mg", "1a", 0, 0, 0], ["Mg", "1b", "1/3", "2/3", 0.4598], ["Te", "1a", 0, 0, 0.6073], ["Se", "1b", "1/3", "2/3", 0.0989]], "relaxed_in": "r²SCAN+rVV10", "starting_structure": "a calculated one from the Alexandria database"}, "ground_state": {"method": "r²SCAN+rVV10", "program": "our DFT code", "energy_above_hull_meV_per_atom": 35, "magnetic_order": "none"}, "notes_on_the_results": {"notes": ["The supercell has 48 atoms, and its images lie 11.3 Å apart. In that cell, at one mean-value k-point, away from Γ, VASP relaxed three starting distortions with PBEsol, and then with r²SCAN+rVV10 the lowest that stayed localised and the likeliest that didn't. In r²SCAN+rVV10, at that k-point, the undistorted cell's highest filled orbital is 90% on Te, counting only what lies within spheres about the atoms.", "No self-trapped hole was found. Held on a pair of Te that were 4.38 Å apart, it costs 0.15 eV more than a free hole at the valence-band top, and is on the verge of spreading out. So the trapping energy is given as 0. A large polaron, wider than the cell, isn't ruled out.", "The remaining notes are on the crystal's structure and ground state.", "Another structure of this formula, one from Alexandria in space group I-42d, lies 12 meV per atom below the crystal."]}, "run_times": {"this_property": ["Our DFT code, r²SCAN single point, 2 runs (4 atoms): 6 s (108 k-points) and 11 s (450 k-points) on 4 vCPUs (AMD EPYC).", "Our DFT code, r²SCAN single point with band energies, 2 runs (4 atoms, 108 k-points): 6 s (bands at 7 k-points) and 11 s (bands at 68 k-points) on 4 vCPUs (AMD EPYC).", "Our DFT code, r²SCAN DFPT Γ-point phonons, permittivity and Born charges with their ground state (4 atoms, 144 k-points, further k-points of its own for the field's response): 42 s on 4 vCPUs (AMD EPYC).", "pydefect, finite-size charge corrections, 4 runs: 2 s each on 4 vCPUs (Intel Xeon), summing to 8 s."]}}